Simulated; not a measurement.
{"formula": "Sr3GaN3", "space_group": "P6_3/m", "property": "Seebeck coefficient against doping and temperature", "of": {"carriers": "electrons"}, "method": {"name": "Boltzmann equation at a constant relaxation time, on HSE06's bands with spin–orbit coupling, as our own script fitted them to its levels and r²SCAN's", "program": "The DFT code and BoltzTraP2 26.3.1", "known_error": "In our tests on 16 doped crystals with gaps under 1 eV in r²SCAN, it missed 66 measured coefficients by 20 μV/K in the median, and nine in ten by under 70."}, "notes": ["BoltzTraP2 interpolated the bands from 87 k-points that symmetry leaves distinct, and misses further points near the edges by about 2 meV.", "Each mass is that of one parabolic band with as many electrons and the same conductivity or Seebeck coefficient.", "The values without an axis are for grains of all orientations side by side.", "While one sign of carrier conducts, the coefficient depends on how the relaxation time changes with energy, and not on its length. The second set of values has scattering in proportion to the density of states, which in doped crystals missed measurements by more, nearly always falling short, and sometimes had the wrong sign.", "The highest power factor is sought among the dopings of 10¹⁷ to 10²¹ per cm³ that give the coefficient the carriers' own sign, and leave the Fermi level within 0.5 eV of the gap.", "Doping only moves the Fermi level in the static crystal's bands, which is crude at 10²¹ per cm³. Phonon drag and polarons are left out, and whether the crystal can be so doped or so heated isn't calculated."], "caution": "Some of these results are doubtful; see the notes after them.", "values": {"net_doping_per_cm3": [1e+18, 1e+19, 1e+20, 1e+21], "seebeck_coefficient_microvolt_per_K": {"300 K": [-320, -141, -38, null], "600 K": [-411, -220, -75, null], "900 K": [-466, -272, -108, null]}, "seebeck_coefficient_with_scattering_by_density_of_states_microvolt_per_K": {"300 K": [-269, -102, -18, null], "600 K": [-358, -171, -39, null], "900 K": [-410, -217, -62, null]}, "seebeck_coefficient_by_axis_microvolt_per_K": {"a": {"300 K": [-320, -141, -38, null], "600 K": [-410, -220, -75, null], "900 K": [-465, -271, -108, null]}, "c": {"300 K": [-320, -142, -39, null], "600 K": [-412, -221, -76, null], "900 K": [-467, -273, -109, null]}}, "conductivity_over_relaxation_time_1e18_per_ohm_m_s": {"300 K": [0.11, 1.1, 9.1, null], "600 K": [0.1, 1.0, 8.9, null], "900 K": [0.098, 0.97, 8.6, null]}, "conductivity_over_relaxation_time_by_axis_1e18_per_ohm_m_s": {"a": {"300 K": [0.13, 1.3, 11, null], "600 K": [0.12, 1.2, 10, null], "900 K": [0.12, 1.1, 10, null]}, "c": {"300 K": [0.07, 0.69, 5.9, null], "600 K": [0.067, 0.66, 5.8, null], "900 K": [0.064, 0.63, 5.7, null]}}, "undoped_seebeck_coefficient_microvolt_per_K": {"900 K": -614}, "undoped_seebeck_coefficient_with_scattering_by_density_of_states_microvolt_per_K": {"900 K": -756}, "undoped_seebeck_coefficient_by_axis_microvolt_per_K": {"a": {"900 K": -787}, "c": {"900 K": -184}}, "undoped_conductivity_over_relaxation_time_1e18_per_ohm_m_s": {"900 K": 0.0019}, "undoped_conductivity_over_relaxation_time_by_axis_1e18_per_ohm_m_s": {"a": {"900 K": 0.002}, "c": {"900 K": 0.0016}}, "undoped_carriers_of_each_sign_per_cm3": {"900 K": 1.7e+16}, "fermi_level_above_the_conduction_band_bottom_eV": {"300 K": [-0.03, 0.05, 0.27, null], "600 K": [-0.12, 0.02, 0.26, null], "900 K": [-0.23, -0.04, 0.25, null]}, "conductivity_mass_in_electron_masses": {"300 K": [0.26, 0.26, 0.31, null], "600 K": [0.27, 0.28, 0.32, null], "900 K": [0.29, 0.29, 0.33, null]}, "seebeck_mass_in_electron_masses": {"300 K": [0.26, 0.26, 0.28, null], "600 K": [0.26, 0.26, 0.28, null], "900 K": [0.27, 0.27, 0.28, null]}, "highest_power_factor_over_relaxation_time_1e10_W_per_m_K2_s": {"300 K": 2.1, "600 K": 5.8, "900 K": 10}, "doping_at_that_power_factor_per_cm3": {"300 K": 1e+19, "600 K": 3e+19, "900 K": 6e+19}, "seebeck_coefficient_at_that_power_factor_microvolt_per_K": {"300 K": -134, "600 K": -135, "900 K": -138}, "gap_of_these_bands_eV": 1.43}, "structure": {"cell": {"a": 7.57, "c": 5.408}, "sites": [["Sr", "6h", 0.358, 0.0719, 0.25], ["Ga", "2c", "1/3", "2/3", 0.25], ["N", "6h", 0.0956, 0.693, 0.25]], "relaxed_in": "r²SCAN", "starting_structure": "a measured one from the Crystallography Open Database"}, "ground_state": {"method": "r²SCAN", "program": "dft", "energy_above_hull_meV_per_atom": 0, "magnetic_order": "none"}, "notes_on_the_results": {"notes": ["The bands are r²SCAN's, corrected by a fit to HSE06's own levels at 36 k-points. Near the edges the fit misses a point that is left out of it by about 4 meV, on average.", "The bands have a gap of 1.43 eV, against a gap of 0.89 eV in r²SCAN with spin–orbit coupling.", "Within 0.3 eV of their bottom, the conduction bands have minima at Γ (one valley).", "The undoped values hang on the gap, and the coefficient above all on the assumption that electrons and holes have the same relaxation time. At 900 K they hold only for a perfect crystal, since a real one's defects can outnumber so few carriers. At 900 K the coefficient can be tens of μV/K off, since the sums count no state over 18 kT from the Fermi level. At 300 and 600 K the gap is too wide for the sums to give them.", "A null Seebeck coefficient at one doping is where the Fermi level would lie over 0.5 eV beyond the gap, which wasn't calculated.", "The remaining notes are on the crystal's structure and ground state.", "At its size, the gap in r²SCAN is typically 20 to 40% too narrow, by our tests, and can be under half the real one."]}, "run_times": {"this_property": ["r²SCAN+SOC single point with band energies, 5 runs (14 atoms, 96 k-points): from 14 s (bands at 18 k-points) to 39 s (bands at 79 k-points) on 16 vCPUs (AMD EPYC), summing to 1.7 min.", "Gaussian-process model of a hybrid's correction to the bands, 3 runs: 1 s each on 4 vCPUs (Intel Xeon), summing to 3 s.", "HSE06+SOC single point with band energies, 3 runs (14 atoms, 3×3×3 k-mesh, light settings): from 2.0 min to 3.0 min (both of those: bands at 9 k-points) on 16 vCPUs (AMD EPYC), summing to 7.8 min.", "BoltzTraP2, band interpolation and Boltzmann transport (14 atoms, 11 bands, 87 irreducible k-points): 4 s on 4 vCPUs (Intel Xeon).", "BoltzTraP2, band interpolation and search for valleys (14 atoms, 11 bands, 87 irreducible k-points): 2 s on 4 vCPUs (Intel Xeon).", "Together these used 2.5 vCPU-hours."]}}